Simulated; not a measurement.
{"formula": "Rb2SnI6", "space_group": "Fm-3m", "property": "orbital make-up of the electronic states", "method": {"name": "r²SCAN+rVV10, with Löwdin's projections of the states", "program": "our DFT code", "known_error": "In our tests on 61 crystals, our DFT code and VASP agreed within 0.05 eV on a centre and 1 point on a share nine times in ten, but another choice of orbitals often changes a share by 10 to 60% of itself, and typically moves a centre by 0.1 eV, or by 0.3 for an early metal's d and 0.7 for a metal's p."}, "notes": ["Our DFT code projects the states on free atoms' orbitals, made orthogonal by Löwdin's method, and our own script averages over energy, so counts and shares are approximate.", "A shell's centre is the mean energy of the middle 80% of its filled states, over all its element's atoms, and its marks are the means around their 10% and 90% points. Its count includes its share of the bonds, so a formally empty shell has one too.", "Energies are from the valence-band top, and states are counted down to −17 eV. A shell may have gaps between its marks, so its centre is a mean and needn't be a level. Weight in a distant band can pull a mark far out, and the centre too.", "The shares of the highest filled and the lowest empty state are means over any states that are degenerate with them. Those within 0.3 eV can differ, since a flatter band nearby can outweigh that state.", "The rest of the states lies in shells that aren't named, such as most elements' outer s, or in no orbital, as between the atoms. Most metals' empty p shells aren't projected on, so their neighbours' counts and shares take in part of that weight.", "These states are calculated without spin–orbit coupling, which would split I 5p, Rb 4p and Sn 5p, and could mix or swap the make-up of the band edges.", "The remaining notes are on the crystal's structure and ground state.", "A real form can lie above another if it is made at high pressure or temperature. DFT can also misrank two forms, as r²SCAN puts rutile above anatase, and hcp Co above bcc.", "The ground state's two gaps alone don't show whether spin–orbit coupling has inverted the bands."], "caution": "The crystal's structure or ground state is in some doubt; see the notes after the results.", "structure": {"cell": {"a": 11.505}, "sites": [["Rb", "8c", 0.25, 0.25, 0.25], ["Sn", "4a", 0, 0, 0], ["I", "24e", 0.2489, 0, 0]], "relaxed_in": "r²SCAN+rVV10", "starting_structure": "a measured one from the Crystallography Open Database"}, "values": {"filled_shells": {"Rb 4p": {"electrons_per_atom": 6.0, "centre_eV": -10.35, "lower_mark_eV": -10.4, "upper_mark_eV": -10.3}, "Sn 5s": {"electrons_per_atom": 1.3, "centre_eV": -7.57, "lower_mark_eV": -12.6, "upper_mark_eV": -6.6}, "Sn 5p": {"electrons_per_atom": 2.1, "centre_eV": null, "lower_mark_eV": null, "upper_mark_eV": -2.6}, "I 5p": {"electrons_per_atom": 5.4, "centre_eV": -1.44, "lower_mark_eV": -3.2, "upper_mark_eV": -0.4}}, "shares_within_0.3_eV_of_the_valence_band_top_percent": {"I 5p": 99, "the rest": 1}, "shares_within_0.3_eV_of_the_conduction_band_bottom_percent": {"I 5p": 61, "Sn 5s": 33, "Sn 5p": 1, "the rest": 5}, "shares_of_the_highest_filled_state_percent": {"I 5p": 100}, "shares_of_the_lowest_empty_state_percent": {"I 5p": 58, "Sn 5s": 36, "the rest": 5}}, "ground_state": {"method": "r²SCAN+rVV10", "program": "our DFT code", "energy_above_hull_meV_per_atom": 11, "magnetic_order": "none"}, "notes_on_the_results": {"notes": ["Part of Sn 5p lies far down, among the s bands, which pull its lower mark down to −11.9 eV, and can pull its centre too, which comes out at −5.05 eV, so neither is given as a value.", "The highest energy at which Rb 4p holds most of the states is −10.32 eV, and the next band begins 3.25 eV above that.", "The remaining notes are on the crystal's structure and ground state.", "The crystal lies 11 meV per atom above another structure of this formula, one from Alexandria in space group P2_1/c.", "In r²SCAN+rVV10, a gap as narrow as this crystal's is often half the real one, or less."]}, "run_times": {"this_property": ["Our DFT code, r²SCAN+rVV10 single point with density of states (9 atoms, 5×5×5 k-mesh, 9×9×9 k-mesh for the density of states): 15 s on 16 vCPUs (AMD EPYC)."]}}